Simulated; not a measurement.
{"material": "amorphous SiO₂/largely crystalline HfO₂ with an oxide layer of 50% Ce and 50% Te", "family": "dipole layers between amorphous silica and largely crystalline hafnia", "design": {"dopant": "Ce", "codopant": "Te", "share": 50}, "added_cations_1e14_per_cm2": {"Ce": 3.63, "Te": 3.63}, "method": "Learned potentials made this structure. NEP89 quenched the two films, and PET-MAD relaxed them, and then, with every mass set to 25 u, melted the middle of the stack at 5000 K, held it at 3200 K for 4.5 ps, cooled it to 1400 K in 9 ps and then to 100 K, and relaxed it. r²SCAN at 500 eV (PAW, Γ point, dipole correction) then relaxed it for up to 12 steps, towards 0.12 eV/Å. Atoms tagged 0 stayed where the potentials put them, and those tagged 2 moved as one body. The undoped stacks' and crystalline oxides' values were calculated beforehand in the DFT code, with the same PAW files. A threshold shift is the vacuum step of a blank, which is the same stack with a layer of HfO₂, less this stack's.", "check_against_measurements": "This method missed its check: for six elements, differences between mean shifts were 0.32 V off, where 0.25 was allowed and predicting no change gives 0.44. That supports a large change's direction, and not its size. The other quantities are unchecked. No measured shift was compared for Ce. No measured shift was compared for Te.", "limits": "There is no silicon channel, gate metal or fixed charge, and the layer was put at the interface by hand. The potentials have no explicit long-range electrostatics. PET-MAD's energies favour large dipoles more than r²SCAN's do, so it probably exaggerates differences between layers. The slab's free faces can set its gap. The melt's height is fixed by an assumed volume for each oxide, which the added thickness mostly repeats.", "note": "This is one small glass. Its step scatters from glass to glass by 0.6 to 1.2 V, depending on the layer, so only the mean of many is a prediction. A state's shares are as the DFT code divides it among the atoms, and another division would give other shares.", "zero_of_the_shifts": "The blank only adds HfO₂ to HfO₂, which should shift nothing, yet its vacuum step lies 0.26 ± 0.05 V from that of the stack with no layer, for an unknown cause. So the zero of these shifts is unsure by about that much, and those from the blank were mostly more negative than the measured ones.", "threshold_shift_of_all_cells_V": {"mean": -0.607, "standard_error": 0.07, "cells": 121, "mean_from_the_stack_with_no_layer": -0.352}, "r2SCAN": {"vacuum_step_hafnia_less_silica_eV": -1.367, "slab_gap_eV": 1.421, "highest_filled_state_shares": {"Si": 0.02, "O": 0.84, "Hf": 0.02, "Te": 0.09, "Ce": 0.04}, "lowest_empty_state_shares": {"Si": 0.0, "O": 0.04, "Hf": 0.0, "Te": 0.0, "Ce": 0.95}, "threshold_shift_V": -0.052, "largest_force_left_eV_per_angstrom": 0.086, "dopants": {"Ce": {"effective_coordination_number": 4.2, "oxygen_bond_angstrom": 2.156, "share_of_its_oxygens_on_Si": 0.12, "share_of_its_oxygens_on_Hf": 0.81}, "Te": {"effective_coordination_number": 3.25, "oxygen_bond_angstrom": 1.929, "share_of_its_oxygens_on_Si": 0.09, "share_of_its_oxygens_on_Hf": 0.73}}, "Si_O_Si_bridges": 44, "oxygens_on_one_Si": 8, "O_O_bonds": 0}, "structure_from_the_learned_potentials": {"cell_angstrom": [10.5, 10.5, 30.0], "elements": "Si O O Si Si Si Si O O Si Si O Si O O O O O O Si O O Si O O O O Si O Si O Si O O O O O O Si O O O Si O Si O Si Si O Si O Si Si O O Si O O O O O O O Si O Si O O O O O O O O O Hf Hf Hf O O O Hf O Hf O Hf O Hf Hf Hf O O O Hf O O Hf Hf O O Hf Hf O O O Hf O O Hf O O Hf O O O O O Hf Hf O O Hf O O Hf O O Hf Hf O O O O O O O O O O O Hf O O O Te O O Te Te O O O O Te Ce O O O O O O Ce O Ce O O Ce O", "tags": "000110000011010101110110011001011111011101001111100011011110010010101010121212222212222122112112112121211122111211212122112212222111211211211122111111111111111111111111", "positions_angstrom": [[0.76, 0.581, 5.99], [4.452, 4.374, 8.156], [8.65, 3.185, 6.879], [3.525, 3.231, 12.162], [10.061, 4.674, 10.6], [4.683, 7.5, 6.69], [5.706, 1.906, 6.082], [0.191, 9.733, 6.697], [2.17, 0.05, 5.338], [8.631, 1.666, 6.29], [6.34, 7.316, 10.738], [4.774, 7.275, 10.404], [9.533, 9.768, 7.839], [2.071, 8.087, 16.148], [4.379, 6.017, 6.077], [0.181, 3.365, 11.304], [1.183, 1.844, 6.915], [1.719, 10.431, 10.648], [8.871, 5.307, 11.463], [6.379, 2.376, 12.763], [5.341, 3.475, 5.818], [5.747, 10.274, 9.501], [7.553, 5.034, 12.328], [3.704, 10.429, 7.593], [3.813, 7.754, 8.045], [4.234, 10.143, 11.633], [0.589, 5.934, 10.584], [9.352, 4.511, 7.483], [2.787, 3.875, 6.179], [2.397, 5.594, 13.709], [4.206, 8.718, 5.699], [0.726, 4.58, 15.96], [10.071, 9.922, 9.356], [7.764, 5.119, 13.896], [6.29, 4.568, 16.192], [6.451, 1.013, 11.827], [7.197, 1.58, 5.54], [6.635, 8.812, 11.365], [3.286, 4.251, 9.267], [6.553, 6.226, 11.872], [8.646, 0.603, 7.532], [3.848, 3.824, 10.708], [1.56, 3.396, 7.127], [2.054, 3.38, 8.672], [3.466, 7.206, 9.503], [2.438, 4.141, 12.935], [1.248, 7.217, 11.268], [3.092, 0.615, 10.998], [2.289, 7.973, 10.268], [7.62, 7.162, 7.838], [9.89, 1.242, 5.297], [4.726, 0.668, 8.623], [5.816, 10.198, 11.144], [2.689, 1.813, 12.035], [8.622, 8.436, 7.835], [0.193, 9.925, 10.841], [7.179, 6.967, 9.39], [3.758, 1.355, 9.718], [4.817, 2.834, 12.98], [9.582, 4.357, 9.079], [0.354, 4.46, 6.848], [0.161, 8.411, 11.475], [4.675, 0.869, 5.363], [4.265, 4.461, 6.532], [10.021, 0.395, 11.949], [3.661, 10.243, 5.967], [2.811, 5.76, 9.371], [8.454, 5.859, 7.254], [2.069, 6.757, 12.608], [5.608, 1.663, 7.7], [7.015, 3.565, 11.858], [6.298, 7.531, 6.951], [8.567, 8.307, 15.277], [6.491, 1.568, 24.701], [9.957, 8.599, 20.957], [5.053, 1.567, 23.175], [7.999, 3.728, 15.304], [10.309, 5.062, 23.171], [6.166, 10.316, 22.888], [8.936, 5.061, 24.639], [3.64, 6.822, 22.696], [10.303, 1.566, 23.172], [8.135, 2.23, 16.882], [5.051, 8.568, 23.181], [3.638, 10.32, 22.693], [7.639, 10.315, 24.273], [8.898, 3.306, 22.688], [3.503, 6.529, 20.585], [7.641, 6.814, 24.273], [7.642, 3.311, 24.271], [10.4, 3.407, 19.153], [9.649, 4.538, 16.188], [3.68, 8.572, 24.653], [8.672, 6.784, 20.567], [10.071, 5.232, 21.033], [8.892, 6.816, 22.688], [0.87, 1.548, 19.424], [5.648, 8.383, 19.009], [1.239, 8.567, 24.7], [4.476, 8.554, 20.973], [2.389, 6.816, 24.278], [0.765, 5.296, 19.185], [6.174, 3.315, 22.88], [2.39, 4.771, 20.214], [9.957, 1.556, 21.046], [2.408, 1.848, 16.596], [0.925, 3.314, 22.88], [6.497, 5.062, 24.701], [3.764, 3.207, 20.391], [7.286, 10.191, 17.168], [1.869, 10.061, 19.495], [2.39, 3.314, 24.274], [5.178, 3.187, 18.975], [7.317, 8.314, 20.142], [0.918, 6.816, 22.887], [4.866, 10.246, 18.939], [0.916, 10.317, 22.887], [0.452, 8.67, 19.157], [2.386, 10.318, 24.277], [8.932, 8.566, 24.643], [7.544, 5.236, 20.17], [6.438, 8.911, 15.714], [3.682, 1.567, 24.649], [3.647, 3.313, 22.692], [3.611, 10.493, 20.567], [6.166, 6.817, 22.89], [1.245, 5.064, 24.7], [10.303, 8.567, 23.173], [5.058, 5.064, 23.176], [9.474, 0.395, 14.841], [9.707, 10.498, 18.991], [2.161, 0.391, 15.128], [8.888, 10.317, 22.686], [9.825, 6.84, 18.911], [4.394, 1.766, 16.447], [6.492, 8.566, 24.703], [4.862, 1.515, 21.091], [10.317, 9.044, 17.173], [1.239, 1.57, 24.702], [1.515, 3.22, 15.496], [9.19, 0.526, 16.866], [0.576, 1.253, 17.343], [3.685, 5.065, 24.645], [8.932, 1.561, 24.646], [8.839, 9.481, 13.698], [4.733, 4.991, 21.12], [3.768, 5.73, 14.505], [5.094, 6.034, 16.093], [0.022, 7.688, 15.833], [4.467, 9.402, 15.758], [5.924, 7.132, 14.832], [2.568, 2.435, 18.532], [7.436, 1.625, 19.783], [2.855, 9.174, 14.78], [8.276, 10.397, 20.556], [9.548, 3.114, 13.973], [4.474, 6.838, 18.959], [2.342, 1.665, 20.855], [7.014, 2.306, 14.214], [1.398, 5.194, 17.301], [1.746, 7.203, 19.704], [5.946, 1.734, 17.771], [1.083, 5.574, 14.672], [0.41, 2.175, 13.085], [6.295, 7.599, 17.307], [0.383, 8.67, 14.266], [8.552, 3.437, 20.389], [6.992, 9.899, 14.064]]}, "structure_after_r2SCAN": {"cell_angstrom": [10.5, 10.5, 30.0], "elements": "Si O O Si Si Si Si O O Si Si O Si O O O O O O Si O O Si O O O O Si O Si O Si O O O O O O Si O O O Si O Si O Si Si O Si O Si Si O O Si O O O O O O O Si O Si O O O O O O O O O Hf Hf Hf O O O Hf O Hf O Hf O Hf Hf Hf O O O Hf O O Hf Hf O O Hf Hf O O O Hf O O Hf O O Hf O O O O O Hf Hf O O Hf O O Hf O O Hf Hf O O O O O O O O O O O Hf O O O Te O O Te Te O O O O Te Ce O O O O O O Ce O Ce O O Ce O", "tags": "000110000011010101110110011001011111011101001111100011011110010010101010121212222212222122112112112121211122111211212122112212222111211211211122111111111111111111111111", "positions_angstrom": [[0.76, 0.581, 5.99], [4.452, 4.374, 8.156], [8.65, 3.185, 6.879], [3.41, 3.23, 12.156], [10.012, 4.663, 10.612], [4.683, 7.5, 6.69], [5.706, 1.906, 6.082], [0.191, 9.733, 6.697], [2.17, 0.05, 5.338], [8.631, 1.666, 6.29], [6.275, 7.284, 10.707], [4.708, 7.248, 10.39], [9.533, 9.768, 7.839], [1.868, 8.142, 16.13], [4.379, 6.017, 6.077], [0.102, 3.336, 11.309], [1.183, 1.844, 6.915], [1.681, 10.406, 10.643], [8.812, 5.279, 11.481], [6.283, 2.342, 12.716], [5.341, 3.475, 5.818], [5.719, 10.247, 9.498], [7.458, 4.987, 12.284], [3.704, 10.429, 7.593], [3.813, 7.754, 8.045], [4.17, 10.131, 11.62], [0.561, 5.902, 10.645], [9.352, 4.511, 7.483], [2.787, 3.875, 6.179], [2.246, 5.568, 13.746], [4.206, 8.718, 5.699], [0.46, 4.647, 15.974], [10.05, 9.915, 9.358], [7.563, 5.093, 13.865], [6.022, 4.482, 16.175], [6.404, 0.966, 11.819], [7.197, 1.58, 5.54], [6.564, 8.768, 11.366], [3.266, 4.272, 9.251], [6.453, 6.156, 11.808], [8.646, 0.603, 7.532], [3.754, 3.868, 10.726], [1.56, 3.396, 7.127], [2.054, 3.38, 8.672], [3.407, 7.2, 9.482], [2.331, 4.117, 12.972], [1.202, 7.21, 11.297], [3.04, 0.618, 10.981], [2.24, 7.946, 10.283], [7.62, 7.162, 7.838], [9.89, 1.242, 5.297], [4.726, 0.668, 8.623], [5.752, 10.156, 11.14], [2.593, 1.808, 12.013], [8.622, 8.436, 7.835], [0.153, 9.913, 10.848], [7.152, 6.961, 9.38], [3.746, 1.356, 9.719], [4.73, 2.816, 12.927], [9.582, 4.357, 9.079], [0.354, 4.46, 6.848], [0.116, 8.404, 11.492], [4.675, 0.869, 5.363], [4.265, 4.461, 6.532], [9.974, 0.384, 11.944], [3.661, 10.243, 5.967], [2.74, 5.767, 9.293], [8.454, 5.859, 7.254], [2.005, 6.763, 12.66], [5.608, 1.663, 7.7], [6.959, 3.507, 11.809], [6.298, 7.531, 6.951], [8.349, 8.322, 15.317], [5.878, 1.659, 24.728], [9.389, 8.69, 20.989], [4.44, 1.658, 23.202], [7.778, 3.724, 15.279], [9.696, 5.153, 23.198], [5.552, 10.407, 22.915], [8.323, 5.152, 24.666], [3.027, 6.913, 22.723], [9.69, 1.657, 23.199], [7.815, 2.278, 16.899], [4.438, 8.659, 23.208], [3.025, 10.411, 22.72], [7.026, 10.406, 24.3], [8.285, 3.398, 22.715], [2.971, 6.613, 20.608], [7.028, 6.906, 24.3], [7.029, 3.403, 24.298], [9.912, 3.489, 19.191], [9.377, 4.616, 16.158], [3.067, 8.663, 24.68], [8.127, 6.874, 20.573], [9.507, 5.322, 21.046], [8.278, 6.908, 22.716], [0.379, 1.63, 19.48], [5.121, 8.452, 19.037], [0.626, 8.658, 24.727], [3.934, 8.643, 21.011], [1.776, 6.908, 24.305], [0.258, 5.378, 19.195], [5.561, 3.406, 22.907], [1.862, 4.85, 20.232], [9.386, 1.638, 21.057], [2.037, 1.883, 16.687], [0.312, 3.405, 22.907], [5.884, 5.154, 24.728], [3.265, 3.295, 20.386], [6.958, 10.243, 17.185], [1.374, 10.13, 19.558], [1.777, 3.406, 24.301], [4.719, 3.258, 18.979], [6.768, 8.415, 20.222], [0.305, 6.908, 22.914], [4.41, 10.339, 18.972], [0.303, 10.409, 22.914], [-0.044, 8.742, 19.215], [1.773, 10.409, 24.304], [8.319, 8.658, 24.67], [7.025, 5.321, 20.137], [6.2, 8.876, 15.79], [3.068, 1.658, 24.676], [3.034, 3.404, 22.719], [3.109, 10.579, 20.589], [5.553, 6.909, 22.916], [0.632, 5.155, 24.727], [9.69, 8.658, 23.2], [4.445, 5.155, 23.203], [9.168, 0.422, 14.858], [9.234, 10.553, 19.006], [1.884, 0.411, 15.227], [8.275, 10.408, 22.713], [9.307, 6.933, 18.928], [4.008, 1.905, 16.461], [5.879, 8.657, 24.73], [4.33, 1.613, 21.116], [10.086, 9.103, 17.189], [0.626, 1.661, 24.729], [1.237, 3.266, 15.57], [8.831, 0.573, 16.88], [0.176, 1.328, 17.397], [3.072, 5.157, 24.672], [8.319, 1.652, 24.673], [8.573, 9.496, 13.741], [4.192, 5.076, 21.134], [3.593, 5.662, 14.595], [4.838, 5.954, 16.152], [-0.17, 7.757, 15.856], [4.24, 9.419, 15.764], [5.721, 7.066, 14.957], [2.14, 2.493, 18.61], [6.955, 1.72, 19.765], [2.63, 9.249, 14.789], [7.754, 10.47, 20.556], [9.394, 3.126, 14.001], [3.903, 6.958, 18.96], [1.806, 1.749, 20.907], [6.89, 2.261, 14.179], [1.035, 5.281, 17.355], [1.205, 7.27, 19.774], [5.572, 1.851, 17.759], [0.905, 5.586, 14.675], [0.241, 2.17, 13.087], [5.969, 7.659, 17.443], [0.147, 8.73, 14.293], [8.043, 3.534, 20.414], [6.722, 9.838, 14.098]]}, "run_times": ["melt and quench of 2 cells with the learned potential PET-MAD, 64 runs (168 atoms): 3,313 to 7,117 s each on 4 vCPUs (AMD EPYC).", "r²SCAN relaxation, 127 runs (168 atoms): 425 to 18,325 s each on 16 vCPUs (AMD EPYC, Intel Xeon).", "HSE06 single point, 4 runs (168 atoms): 764 to 3,109 s each on 16 vCPUs (AMD EPYC, Intel Xeon)."]}